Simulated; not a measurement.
{"material": "amorphous Sc₀.₉Ba₀.₁O₁.₄₅ on 4H-SiC", "family": "amorphous insulators on GaN and silicon carbide", "design": {"channel": "4H-SiC", "host": "Sc", "guest": "Ba", "share": 0.1, "nitrogen": 0}, "what": "one periodic stack of amorphous Sc₀.₉Ba₀.₁O₁.₄₅ and 4H-SiC(0001), with two interfaces", "formula": "Ba4Sc36C120H24O70Si120", "method": "Quenched from the melt with the learned potential PET-MAD, and partly relaxed in r²SCAN with the channel's inner planes held. The barriers use this stack's line-up, HSE06 edges for the channel, and dielectric-dependent PBE0 edges for the vibrating glass. The channel is two mirrored halves, whose backs are capped with hydrogen and face each other across a gap.", "check_against_measurements": {"summary": "Barriers for holes were compared with 18 photoemission values from three groups, mostly of simple oxides on GaN. A change of insulator within one group's values was 0.63 eV off, against 1.03 eV for predicting no change, but among the metal oxides alone it was hardly better than predicting no change. Barriers for electrons failed the same check (1.6 eV off, no better than no change), and oxynitrides, the interface's own dipole and the other properties are unchecked.", "properties": {"barrier for holes": {"bar": "missed, with an error in a change of 0.63 eV, where 0.5 was allowed and predicting no change gives 1.03", "least_change_taken_as_resolved": "0.65 eV"}}, "failed": {"barrier for electrons": "an error in a change of 1.63 eV, against a bar of 0.50 and 1.60 for predicting no change"}}, "known_limit": "Against 12 measured cases on GaN and SiC, ten of this method's conduction edges were within about 0.8 eV, as often high as low. MgO's was about 3 eV too low, and that of an oxide of Al and Ti 1.5 eV too high. So a change in the barrier for electrons between insulators was no better than predicting none.", "caveats": ["By our own rule, a cell is partly crystallised if its cations' strongest Bragg peak is over half a perfect crystal's. Glassy ones have 0.15 to 0.4 of it, and some lie between.", "The hybrid's gaps of these glasses can miss those of real films by about 2 eV either way. Silica's is 9.9 eV against a measured 8.9 (Afanas'ev and Stesmans, 2000), and MgO's barriers on GaN are 2.3 eV for holes and 0.1 for electrons, against a measured 1.2 and 2.8 (Supardan and colleagues, 2019)."], "quench_ps": 13.8, "partly_crystallised": false, "strongest_bragg_peak_of_the_cations": 0.267, "barriers_ev": {"electrons": 0.425, "holes": 2.316}, "r2scan_gap_at_one_k_point_ev": 2.438, "largest_force_left_ev_angstrom": 0.072, "structure_from_learned_potential": {"lattice_angstrom": [[9.228, 5.328, 0.0], [-9.228, 5.328, 0.0], [0.0, 0.0, 46.316]], "sites_fractional": [["Si", 0.0038, 0.5062, 0.5913], ["Si", 0.1662, 0.8373, 0.5911], ["Si", 0.9964, 0.0023, 0.5919], ["Si", 0.1654, 0.3358, 0.5935], ["Si", 0.3341, 0.6683, 0.5911], ["Si", 0.3334, 0.1678, 0.5926], ["Si", 0.5023, 0.5026, 0.5925], ["Si", 0.6667, 0.8372, 0.5922], ["Si", 0.4963, 0.9984, 0.5915], ["Si", 0.663, 0.3282, 0.5906], ["Si", 0.834, 0.6686, 0.5919], ["Si", 0.8337, 0.1688, 0.592], ["C", 0.1686, 0.6711, 0.5776], ["C", 0.3322, 0.0026, 0.5779], ["C", 0.1662, 0.1691, 0.5794], ["C", 0.3338, 0.5, 0.579], ["C", 0.5001, 0.834, 0.5779], ["C", 0.4991, 0.335, 0.5782], ["C", 0.6673, 0.6693, 0.5789], ["C", 0.8317, 0.0022, 0.578], ["C", 0.6659, 0.1645, 0.5779], ["C", 0.8323, 0.5, 0.5788], ["C", 0.9985, 0.8353, 0.5781], ["C", 0.0007, 0.3365, 0.5787], ["Si", 0.1671, 0.6675, 0.5371], ["Si", 0.333, 0.0006, 0.5373], ["Si", 0.1667, 0.1673, 0.538], ["Si", 0.3333, 0.4995, 0.5378], ["Si", 0.5002, 0.8335, 0.5373], ["Si", 0.4994, 0.3336, 0.5374], ["Si", 0.6666, 0.6671, 0.5377], ["Si", 0.8328, 0.0003, 0.5374], ["Si", 0.6666, 0.166, 0.5373], ["Si", 0.8331, 0.5, 0.5375], ["Si", 0.9996, 0.8337, 0.5374], ["Si", 0.0003, 0.3337, 0.5376], ["C", 0.1667, 0.5, 0.5238], ["C", 0.3333, 0.8333, 0.5238], ["C", 0.1667, 1.0, 0.5238], ["C", 0.3333, 0.3333, 0.5238], ["C", 0.5, 0.6667, 0.5238], ["C", 0.5, 0.1667, 0.5238], ["C", 0.6667, 0.5, 0.5238], ["C", 0.8333, 0.8333, 0.5238], ["C", 0.6667, 1.0, 0.5238], ["C", 0.8333, 0.3333, 0.5238], ["C", 0.0, 0.6667, 0.5238], ["C", 0.0, 0.1667, 0.5238], ["Si", 0.1667, 0.5, 0.4829], ["Si", 0.3333, 0.8333, 0.4829], ["Si", 0.1667, 1.0, 0.4829], ["Si", 0.3333, 0.3333, 0.4829], ["Si", 0.5, 0.6667, 0.4829], ["Si", 0.5, 0.1667, 0.4829], ["Si", 0.6667, 0.5, 0.4829], ["Si", 0.8333, 0.8333, 0.4829], ["Si", 0.6667, 1.0, 0.4829], ["Si", 0.8333, 0.3333, 0.4829], ["Si", 0.0, 0.6667, 0.4829], ["Si", 0.0, 0.1667, 0.4829], ["C", 0.1667, 0.6667, 0.4693], ["C", 0.3333, 0.0, 0.4693], ["C", 0.1667, 0.1667, 0.4693], ["C", 0.3333, 0.5, 0.4693], ["C", 0.5, 0.8333, 0.4693], ["C", 0.5, 0.3333, 0.4693], ["C", 0.6667, 0.6667, 0.4693], ["C", 0.8333, 0.0, 0.4693], ["C", 0.6667, 0.1667, 0.4693], ["C", 0.8333, 0.5, 0.4693], ["C", 0.0, 0.8333, 0.4693], ["C", 0.0, 0.3333, 0.4693], ["Si", 0.1667, 0.6667, 0.4286], ["Si", 0.3333, 0.0, 0.4286], ["Si", 0.1667, 0.1667, 0.4286], ["Si", 0.3333, 0.5, 0.4286], ["Si", 0.5, 0.8333, 0.4286], ["Si", 0.5, 0.3333, 0.4286], ["Si", 0.6667, 0.6667, 0.4286], ["Si", 0.8333, 0.0, 0.4286], ["Si", 0.6667, 0.1667, 0.4286], ["Si", 0.8333, 0.5, 0.4286], ["Si", 0.0, 0.8333, 0.4286], ["Si", 0.0, 0.3333, 0.4286], ["C", 1.0, 0.5, 0.4151], ["C", 0.1667, 0.8333, 0.4151], ["C", 0.0, 0.0, 0.4151], ["C", 0.1667, 0.3333, 0.4151], ["C", 0.3333, 0.6667, 0.4151], ["C", 0.3333, 0.1667, 0.4151], ["C", 0.5, 0.5, 0.4151], ["C", 0.6667, 0.8333, 0.4151], ["C", 0.5, 1.0, 0.4151], ["C", 0.6667, 0.3333, 0.4151], ["C", 0.8333, 0.6667, 0.4151], ["C", 0.8333, 0.1667, 0.4151], ["Si", 1.0, 0.5, 0.3742], ["Si", 0.1667, 0.8333, 0.3742], ["Si", 0.0, 0.0, 0.3742], ["Si", 0.1667, 0.3333, 0.3742], ["Si", 0.3333, 0.6667, 0.3742], ["Si", 0.3333, 0.1667, 0.3742], ["Si", 0.5, 0.5, 0.3742], ["Si", 0.6667, 0.8333, 0.3742], ["Si", 0.5, 1.0, 0.3742], ["Si", 0.6667, 0.3333, 0.3742], ["Si", 0.8333, 0.6667, 0.3742], ["Si", 0.8333, 0.1667, 0.3742], ["C", 0.1667, 0.6667, 0.3606], ["C", 0.3333, 0.0, 0.3606], ["C", 0.1667, 0.1667, 0.3606], ["C", 0.3333, 0.5, 0.3606], ["C", 0.5, 0.8333, 0.3606], ["C", 0.5, 0.3333, 0.3606], ["C", 0.6667, 0.6667, 0.3606], ["C", 0.8333, 0.0, 0.3606], ["C", 0.6667, 0.1667, 0.3606], ["C", 0.8333, 0.5, 0.3606], ["C", 0.0, 0.8333, 0.3606], ["C", 0.0, 0.3333, 0.3606], ["H", 0.1667, 0.6667, 0.3375], ["H", 0.3333, 0.0, 0.3375], ["H", 0.1667, 0.1667, 0.3375], ["H", 0.3333, 0.5, 0.3375], ["H", 0.5, 0.8333, 0.3375], ["H", 0.5, 0.3333, 0.3375], ["H", 0.6667, 0.6667, 0.3375], ["H", 0.8333, 0.0, 0.3375], ["H", 0.6667, 0.1667, 0.3375], ["H", 0.8333, 0.5, 0.3375], ["H", 0.0, 0.8333, 0.3375], ["H", 0.0, 0.3333, 0.3375], ["Si", 0.9995, 0.5002, 0.0004], ["Si", 0.165, 0.8332, 0.9995], ["Si", 0.9998, 0.0029, 0.9993], ["Si", 0.1669, 0.334, 0.9988], ["Si", 0.3343, 0.6691, 0.9988], ["Si", 0.3315, 0.1671, 0.9997], ["Si", 0.5003, 0.5014, 1.0], ["Si", 0.6644, 0.8366, 0.9998], ["Si", 0.4986, 0.0003, 0.9994], ["Si", 0.6662, 0.3349, 0.9995], ["Si", 0.8351, 0.6697, 0.0006], ["Si", 0.831, 0.1678, 0.9993], ["C", 0.1664, 0.6671, 0.013], ["C", 0.3319, 0.9994, 0.0131], ["C", 0.1663, 0.1687, 0.0134], ["C", 0.3329, 0.5018, 0.0127], ["C", 0.4983, 0.8347, 0.0135], ["C", 0.4997, 0.3341, 0.0133], ["C", 0.6678, 0.6698, 0.0133], ["C", 0.8321, 0.0021, 0.013], ["C", 0.6646, 0.1672, 0.0131], ["C", 0.8334, 0.5016, 0.0134], ["C", 0.0006, 0.8354, 0.0135], ["C", 0.9994, 0.3336, 0.0131], ["Si", 0.1668, 0.6668, 0.0541], ["Si", 0.333, 0.9998, 0.0541], ["Si", 0.1666, 0.1672, 0.0541], ["Si", 0.333, 0.5003, 0.0539], ["Si", 0.4996, 0.8335, 0.0542], ["Si", 0.4998, 0.3333, 0.0541], ["Si", 0.667, 0.6674, 0.0542], ["Si", 0.8331, 0.0005, 0.054], ["Si", 0.6661, 0.1665, 0.0541], ["Si", 0.8333, 0.5002, 0.0543], ["Si", 0.0003, 0.8339, 0.0543], ["Si", 1.0, 0.3332, 0.0541], ["C", 0.1667, 0.5, 0.0678], ["C", 0.3333, 0.8333, 0.0678], ["C", 0.1667, 1.0, 0.0678], ["C", 0.3333, 0.3333, 0.0678], ["C", 0.5, 0.6667, 0.0678], ["C", 0.5, 0.1667, 0.0678], ["C", 0.6667, 0.5, 0.0678], ["C", 0.8333, 0.8333, 0.0678], ["C", 0.6667, 1.0, 0.0678], ["C", 0.8333, 0.3333, 0.0678], ["C", 0.0, 0.6667, 0.0678], ["C", 0.0, 0.1667, 0.0678], ["Si", 0.1667, 0.5, 0.1087], ["Si", 0.3333, 0.8333, 0.1087], ["Si", 0.1667, 1.0, 0.1087], ["Si", 0.3333, 0.3333, 0.1087], ["Si", 0.5, 0.6667, 0.1087], ["Si", 0.5, 0.1667, 0.1087], ["Si", 0.6667, 0.5, 0.1087], ["Si", 0.8333, 0.8333, 0.1087], ["Si", 0.6667, 1.0, 0.1087], ["Si", 0.8333, 0.3333, 0.1087], ["Si", 0.0, 0.6667, 0.1087], ["Si", 0.0, 0.1667, 0.1087], ["C", 0.1667, 0.6667, 0.1223], ["C", 0.3333, 0.0, 0.1223], ["C", 0.1667, 0.1667, 0.1223], ["C", 0.3333, 0.5, 0.1223], ["C", 0.5, 0.8333, 0.1223], ["C", 0.5, 0.3333, 0.1223], ["C", 0.6667, 0.6667, 0.1223], ["C", 0.8333, 0.0, 0.1223], ["C", 0.6667, 0.1667, 0.1223], ["C", 0.8333, 0.5, 0.1223], ["C", 0.0, 0.8333, 0.1223], ["C", 0.0, 0.3333, 0.1223], ["Si", 0.1667, 0.6667, 0.1631], ["Si", 0.3333, 0.0, 0.1631], ["Si", 0.1667, 0.1667, 0.1631], ["Si", 0.3333, 0.5, 0.1631], ["Si", 0.5, 0.8333, 0.1631], ["Si", 0.5, 0.3333, 0.1631], ["Si", 0.6667, 0.6667, 0.1631], ["Si", 0.8333, 0.0, 0.1631], ["Si", 0.6667, 0.1667, 0.1631], ["Si", 0.8333, 0.5, 0.1631], ["Si", 0.0, 0.8333, 0.1631], ["Si", 0.0, 0.3333, 0.1631], ["C", 1.0, 0.5, 0.1766], ["C", 0.1667, 0.8333, 0.1766], ["C", 0.0, 0.0, 0.1766], ["C", 0.1667, 0.3333, 0.1766], ["C", 0.3333, 0.6667, 0.1766], ["C", 0.3333, 0.1667, 0.1766], ["C", 0.5, 0.5, 0.1766], ["C", 0.6667, 0.8333, 0.1766], ["C", 0.5, 1.0, 0.1766], ["C", 0.6667, 0.3333, 0.1766], ["C", 0.8333, 0.6667, 0.1766], ["C", 0.8333, 0.1667, 0.1766], ["Si", 1.0, 0.5, 0.2174], ["Si", 0.1667, 0.8333, 0.2174], ["Si", 0.0, 0.0, 0.2174], ["Si", 0.1667, 0.3333, 0.2174], ["Si", 0.3333, 0.6667, 0.2174], ["Si", 0.3333, 0.1667, 0.2174], ["Si", 0.5, 0.5, 0.2174], ["Si", 0.6667, 0.8333, 0.2174], ["Si", 0.5, 1.0, 0.2174], ["Si", 0.6667, 0.3333, 0.2174], ["Si", 0.8333, 0.6667, 0.2174], ["Si", 0.8333, 0.1667, 0.2174], ["C", 0.1667, 0.6667, 0.2311], ["C", 0.3333, 0.0, 0.2311], ["C", 0.1667, 0.1667, 0.2311], ["C", 0.3333, 0.5, 0.2311], ["C", 0.5, 0.8333, 0.2311], ["C", 0.5, 0.3333, 0.2311], ["C", 0.6667, 0.6667, 0.2311], ["C", 0.8333, 0.0, 0.2311], ["C", 0.6667, 0.1667, 0.2311], ["C", 0.8333, 0.5, 0.2311], ["C", 0.0, 0.8333, 0.2311], ["C", 0.0, 0.3333, 0.2311], ["H", 0.1667, 0.6667, 0.2542], ["H", 0.3333, 0.0, 0.2542], ["H", 0.1667, 0.1667, 0.2542], ["H", 0.3333, 0.5, 0.2542], ["H", 0.5, 0.8333, 0.2542], ["H", 0.5, 0.3333, 0.2542], ["H", 0.6667, 0.6667, 0.2542], ["H", 0.8333, 0.0, 0.2542], ["H", 0.6667, 0.1667, 0.2542], ["H", 0.8333, 0.5, 0.2542], ["H", 0.0, 0.8333, 0.2542], ["H", 0.0, 0.3333, 0.2542], ["Sc", 0.9754, 0.4934, 0.881], ["Sc", 0.3503, 0.1786, 0.7129], ["O", 0.648, 0.3113, 0.6258], ["O", 0.7476, 0.6107, 0.6873], ["Sc", 0.7403, 0.4459, 0.826], ["O", 0.5101, 0.5067, 0.6289], ["O", 0.5098, 0.3277, 0.677], ["O", 0.3188, 0.8272, 0.9127], ["Sc", 0.1709, 0.6568, 0.9367], ["Sc", 0.995, 0.8477, 0.6518], ["Sc", 0.807, 0.8073, 0.7135], ["O", 0.7058, 0.8365, 0.8503], ["Sc", 0.7647, 0.023, 0.7658], ["Ba", 0.3788, 0.3427, 0.9228], ["Sc", 0.4969, 0.7001, 0.6557], ["O", 0.5362, 0.687, 0.9103], ["O", 0.4833, 0.9958, 0.6262], ["O", 0.6437, 0.8417, 0.7876], ["Sc", 0.9749, 0.3546, 0.6536], ["O", 0.1752, 0.0795, 0.7387], ["O", 0.3649, 0.7518, 0.6795], ["O", 0.6491, 0.8318, 0.9645], ["O", 0.6696, 0.5259, 0.913], ["O", 0.6479, 0.8421, 0.6861], ["Sc", 0.7997, 0.0083, 0.6591], ["O", 0.0042, 0.6614, 0.912], ["O", 0.5326, 0.2706, 0.8143], ["O", 0.9428, 0.1487, 0.7875], ["O", 0.1204, 0.4797, 0.9099], ["O", 0.4987, 0.0005, 0.9634], ["O", 0.677, 0.3409, 0.9642], ["O", 0.1398, 0.3586, 0.73], ["Sc", 0.1743, 0.8371, 0.8835], ["O", 0.0212, 0.5214, 0.6266], ["O", 0.4034, 0.5159, 0.6832], ["O", 0.0936, 0.5222, 0.6835], ["O", 0.8437, 0.1744, 0.6275], ["O", 0.5076, 0.5075, 0.9651], ["O", 0.8343, 0.3433, 0.9146], ["Sc", 0.2575, 0.5425, 0.7081], ["Sc", 0.0536, 0.1538, 0.7124], ["Sc", 0.9225, 0.5726, 0.6997], ["Sc", 0.0597, 0.0493, 0.7777], ["O", 0.3558, 0.7064, 0.7381], ["O", 0.2508, 0.1901, 0.7966], ["O", 0.9336, 0.5679, 0.7963], ["Sc", 0.701, 0.7038, 0.8815], ["O", 0.2036, 0.9528, 0.8477], ["O", 0.6444, 0.089, 0.676], ["Sc", 0.5192, 0.9245, 0.7029], ["Sc", 0.0005, 0.331, 0.9408], ["O", 0.9209, 0.2007, 0.6863], ["O", 0.8363, 0.4228, 0.7335], ["Sc", 0.5024, 0.136, 0.6553], ["O", 0.1605, 0.8278, 0.9635], ["O", 0.3295, 0.1614, 0.9648], ["O", 0.0008, 0.4999, 0.9639], ["Sc", 0.4518, 0.3706, 0.784], ["Sc", 0.4927, 0.6803, 0.7641], ["Ba", 0.0974, 0.4186, 0.7839], ["Sc", 0.8102, 0.5007, 0.9354], ["O", 0.3938, 0.0305, 0.6978], ["O", 0.4892, 0.1663, 0.9153], ["O", 0.3427, 0.1755, 0.6283], ["O", 0.0862, 0.6664, 0.8547], ["O", 0.2191, 0.2047, 0.6859], ["O", 0.0713, 0.7581, 0.6802], ["Sc", 0.0699, 0.7754, 0.8191], ["O", 0.664, 0.842, 0.628], ["O", 0.6196, 0.6625, 0.7347], ["O", 0.6482, 0.0111, 0.9114], ["O", 0.1571, 0.8368, 0.6266], ["O", 0.9975, 0.9983, 0.9647], ["Sc", 0.816, 0.5592, 0.7625], ["O", 0.7569, 0.6155, 0.8465], ["O", 0.8374, 0.364, 0.85], ["O", 0.8282, 0.1776, 0.9638], ["Sc", 0.3306, 0.0834, 0.8172], ["O", 0.9805, 0.9962, 0.627], ["Sc", 0.6927, 0.4786, 0.6515], ["O", 0.8126, 0.3955, 0.6736], ["Sc", 0.7731, 0.2399, 0.7069], ["O", 0.3362, 0.6701, 0.6264], ["O", 0.3731, 0.5047, 0.7857], ["O", 0.481, 0.3465, 0.7401], ["Sc", 0.6618, 0.6747, 0.9418], ["O", 0.8322, 0.8182, 0.9125], ["Sc", 0.9979, 0.8613, 0.9368], ["Sc", 0.5082, 0.8352, 0.9315], ["O", 0.1672, 0.9781, 0.9115], ["O", 0.8382, 0.6713, 0.9643], ["Sc", 0.6572, 0.1715, 0.9347], ["O", 0.9486, 0.8614, 0.8013], ["O", 0.1611, 0.334, 0.9634], ["O", 0.8354, 0.667, 0.628], ["O", 0.9217, 0.7134, 0.7338], ["Ba", 0.2008, 0.8442, 0.739], ["Sc", 0.3268, 0.3283, 0.6532], ["Sc", 0.1908, 0.6996, 0.654], ["O", 0.6628, 0.5474, 0.7903], ["Ba", 0.7095, 0.0733, 0.8614], ["O", 0.3352, 0.6811, 0.9633], ["Sc", 0.3345, 0.0146, 0.9377], ["Sc", 0.551, 0.4953, 0.7082], ["O", 0.1645, 0.3408, 0.6295], ["Sc", 0.7422, 0.7539, 0.8157], ["O", 0.9321, 0.9459, 0.6822], ["O", 0.6603, 0.0686, 0.7348], ["O", 0.8914, 0.9862, 0.7403], ["O", 0.236, 0.9022, 0.7929]]}, "structure_after_r2scan": {"lattice_angstrom": [[9.228, 5.328, 0.0], [-9.228, 5.328, 0.0], [0.0, 0.0, 46.316]], "sites_fractional": [["Si", 0.0042, 0.5038, 0.5916], ["Si", 0.168, 0.8348, 0.5913], ["Si", 0.9963, 0.9994, 0.5921], ["Si", 0.1663, 0.3334, 0.5934], ["Si", 0.3351, 0.6663, 0.5913], ["Si", 0.3345, 0.1652, 0.5923], ["Si", 0.5032, 0.5004, 0.5925], ["Si", 0.6665, 0.8344, 0.5919], ["Si", 0.4971, 0.9959, 0.5913], ["Si", 0.6638, 0.3259, 0.5904], ["Si", 0.8344, 0.6662, 0.592], ["Si", 0.834, 0.1661, 0.5917], ["C", 0.1693, 0.6687, 0.5779], ["C", 0.333, 0.0002, 0.5778], ["C", 0.1664, 0.1664, 0.5796], ["C", 0.3345, 0.4982, 0.5791], ["C", 0.5002, 0.8317, 0.5778], ["C", 0.5, 0.3331, 0.5782], ["C", 0.668, 0.6672, 0.5789], ["C", 0.8322, 0.9998, 0.578], ["C", 0.6663, 0.1625, 0.5778], ["C", 0.833, 0.4981, 0.5789], ["C", 0.9997, 0.8332, 0.5785], ["C", 0.0013, 0.3346, 0.5788], ["Si", 0.1673, 0.6672, 0.5373], ["Si", 0.3331, 0.0001, 0.5373], ["Si", 0.1666, 0.1667, 0.538], ["Si", 0.3335, 0.4992, 0.5378], ["Si", 0.5001, 0.8331, 0.5373], ["Si", 0.4996, 0.3333, 0.5374], ["Si", 0.6668, 0.6667, 0.5377], ["Si", 0.8328, 0.9998, 0.5374], ["Si", 0.6666, 0.1655, 0.5372], ["Si", 0.8333, 0.4997, 0.5376], ["Si", 0.9997, 0.8333, 0.5375], ["Si", 0.0005, 0.3335, 0.5377], ["C", 0.1667, 0.5, 0.5238], ["C", 0.3333, 0.8333, 0.5238], ["C", 0.1667, 1.0, 0.5238], ["C", 0.3333, 0.3333, 0.5238], ["C", 0.5, 0.6667, 0.5238], ["C", 0.5, 0.1667, 0.5238], ["C", 0.6667, 0.5, 0.5238], ["C", 0.8333, 0.8333, 0.5238], ["C", 0.6667, 1.0, 0.5238], ["C", 0.8333, 0.3333, 0.5238], ["C", 0.0, 0.6667, 0.5238], ["C", 0.0, 0.1667, 0.5238], ["Si", 0.1667, 0.5, 0.4829], ["Si", 0.3333, 0.8333, 0.4829], ["Si", 0.1667, 1.0, 0.4829], ["Si", 0.3333, 0.3333, 0.4829], ["Si", 0.5, 0.6667, 0.4829], ["Si", 0.5, 0.1667, 0.4829], ["Si", 0.6667, 0.5, 0.4829], ["Si", 0.8333, 0.8333, 0.4829], ["Si", 0.6667, 1.0, 0.4829], ["Si", 0.8333, 0.3333, 0.4829], ["Si", 0.0, 0.6667, 0.4829], ["Si", 0.0, 0.1667, 0.4829], ["C", 0.1667, 0.6667, 0.4693], ["C", 0.3333, 0.0, 0.4693], ["C", 0.1667, 0.1667, 0.4693], ["C", 0.3333, 0.5, 0.4693], ["C", 0.5, 0.8333, 0.4693], ["C", 0.5, 0.3333, 0.4693], ["C", 0.6667, 0.6667, 0.4693], ["C", 0.8333, 0.0, 0.4693], ["C", 0.6667, 0.1667, 0.4693], ["C", 0.8333, 0.5, 0.4693], ["C", 0.0, 0.8333, 0.4693], ["C", 0.0, 0.3333, 0.4693], ["Si", 0.1667, 0.6667, 0.4286], ["Si", 0.3333, 0.0, 0.4286], ["Si", 0.1667, 0.1667, 0.4286], ["Si", 0.3333, 0.5, 0.4286], ["Si", 0.5, 0.8333, 0.4286], ["Si", 0.5, 0.3333, 0.4286], ["Si", 0.6667, 0.6667, 0.4286], ["Si", 0.8333, 0.0, 0.4286], ["Si", 0.6667, 0.1667, 0.4286], ["Si", 0.8333, 0.5, 0.4286], ["Si", 0.0, 0.8333, 0.4286], ["Si", 0.0, 0.3333, 0.4286], ["C", 1.0, 0.5, 0.4151], ["C", 0.1667, 0.8333, 0.4151], ["C", 0.0, 0.0, 0.4151], ["C", 0.1667, 0.3333, 0.4151], ["C", 0.3333, 0.6667, 0.4151], ["C", 0.3333, 0.1667, 0.4151], ["C", 0.5, 0.5, 0.4151], ["C", 0.6667, 0.8333, 0.4151], ["C", 0.5, 1.0, 0.4151], ["C", 0.6667, 0.3333, 0.4151], ["C", 0.8333, 0.6667, 0.4151], ["C", 0.8333, 0.1667, 0.4151], ["Si", 1.0, 0.5, 0.3742], ["Si", 0.1667, 0.8333, 0.3742], ["Si", 0.0, 0.0, 0.3742], ["Si", 0.1667, 0.3333, 0.3742], ["Si", 0.3333, 0.6667, 0.3742], ["Si", 0.3333, 0.1667, 0.3742], ["Si", 0.5, 0.5, 0.3742], ["Si", 0.6667, 0.8333, 0.3742], ["Si", 0.5, 1.0, 0.3742], ["Si", 0.6667, 0.3333, 0.3742], ["Si", 0.8333, 0.6667, 0.3742], ["Si", 0.8333, 0.1667, 0.3742], ["C", 0.1667, 0.6667, 0.3606], ["C", 0.3333, 0.0, 0.3606], ["C", 0.1667, 0.1667, 0.3606], ["C", 0.3333, 0.5, 0.3606], ["C", 0.5, 0.8333, 0.3606], ["C", 0.5, 0.3333, 0.3606], ["C", 0.6667, 0.6667, 0.3606], ["C", 0.8333, 0.0, 0.3606], ["C", 0.6667, 0.1667, 0.3606], ["C", 0.8333, 0.5, 0.3606], ["C", 0.0, 0.8333, 0.3606], ["C", 0.0, 0.3333, 0.3606], ["H", 0.1667, 0.6667, 0.3375], ["H", 0.3333, 0.0, 0.3375], ["H", 0.1667, 0.1667, 0.3375], ["H", 0.3333, 0.5, 0.3375], ["H", 0.5, 0.8333, 0.3375], ["H", 0.5, 0.3333, 0.3375], ["H", 0.6667, 0.6667, 0.3375], ["H", 0.8333, 0.0, 0.3375], ["H", 0.6667, 0.1667, 0.3375], ["H", 0.8333, 0.5, 0.3375], ["H", 0.0, 0.8333, 0.3375], ["H", 0.0, 0.3333, 0.3375], ["Si", 0.9996, 0.499, 0.0007], ["Si", 0.1649, 0.8319, 0.9998], ["Si", 0.9995, 0.0012, 0.9994], ["Si", 0.1671, 0.3326, 0.9992], ["Si", 0.3348, 0.6679, 0.9992], ["Si", 0.3313, 0.1661, 0.9998], ["Si", 0.4997, 0.4995, 0.0], ["Si", 0.6644, 0.8348, 0.9999], ["Si", 0.4992, 0.9993, 0.9997], ["Si", 0.6662, 0.3336, 0.9998], ["Si", 0.8347, 0.6681, 0.0007], ["Si", 0.831, 0.1662, 0.9996], ["C", 0.1666, 0.6661, 0.0131], ["C", 0.3322, 0.9986, 0.013], ["C", 0.1659, 0.1671, 0.0135], ["C", 0.3331, 0.5006, 0.0129], ["C", 0.4988, 0.8338, 0.0135], ["C", 0.4995, 0.3328, 0.0133], ["C", 0.6674, 0.6682, 0.0133], ["C", 0.8321, 0.0005, 0.013], ["C", 0.6649, 0.1663, 0.0132], ["C", 0.8335, 0.5005, 0.0134], ["C", 0.0004, 0.834, 0.0135], ["C", 0.9994, 0.3326, 0.0133], ["Si", 0.1668, 0.6665, 0.0541], ["Si", 0.3331, 0.9995, 0.054], ["Si", 0.1665, 0.1668, 0.0541], ["Si", 0.3331, 0.5, 0.0539], ["Si", 0.4997, 0.8334, 0.0542], ["Si", 0.4998, 0.333, 0.0541], ["Si", 0.6669, 0.6671, 0.0542], ["Si", 0.833, 0.0001, 0.054], ["Si", 0.666, 0.1663, 0.0541], ["Si", 0.8333, 0.5, 0.0543], ["Si", 0.0002, 0.8336, 0.0542], ["Si", 0.9999, 0.3329, 0.0541], ["C", 0.1667, 0.5, 0.0678], ["C", 0.3333, 0.8333, 0.0678], ["C", 0.1667, 1.0, 0.0678], ["C", 0.3333, 0.3333, 0.0678], ["C", 0.5, 0.6667, 0.0678], ["C", 0.5, 0.1667, 0.0678], ["C", 0.6667, 0.5, 0.0678], ["C", 0.8333, 0.8333, 0.0678], ["C", 0.6667, 1.0, 0.0678], ["C", 0.8333, 0.3333, 0.0678], ["C", 0.0, 0.6667, 0.0678], ["C", 0.0, 0.1667, 0.0678], ["Si", 0.1667, 0.5, 0.1087], ["Si", 0.3333, 0.8333, 0.1087], ["Si", 0.1667, 1.0, 0.1087], ["Si", 0.3333, 0.3333, 0.1087], ["Si", 0.5, 0.6667, 0.1087], ["Si", 0.5, 0.1667, 0.1087], ["Si", 0.6667, 0.5, 0.1087], ["Si", 0.8333, 0.8333, 0.1087], ["Si", 0.6667, 1.0, 0.1087], ["Si", 0.8333, 0.3333, 0.1087], ["Si", 0.0, 0.6667, 0.1087], ["Si", 0.0, 0.1667, 0.1087], ["C", 0.1667, 0.6667, 0.1223], ["C", 0.3333, 0.0, 0.1223], ["C", 0.1667, 0.1667, 0.1223], ["C", 0.3333, 0.5, 0.1223], ["C", 0.5, 0.8333, 0.1223], ["C", 0.5, 0.3333, 0.1223], ["C", 0.6667, 0.6667, 0.1223], ["C", 0.8333, 0.0, 0.1223], ["C", 0.6667, 0.1667, 0.1223], ["C", 0.8333, 0.5, 0.1223], ["C", 0.0, 0.8333, 0.1223], ["C", 0.0, 0.3333, 0.1223], ["Si", 0.1667, 0.6667, 0.1631], ["Si", 0.3333, 0.0, 0.1631], ["Si", 0.1667, 0.1667, 0.1631], ["Si", 0.3333, 0.5, 0.1631], ["Si", 0.5, 0.8333, 0.1631], ["Si", 0.5, 0.3333, 0.1631], ["Si", 0.6667, 0.6667, 0.1631], ["Si", 0.8333, 0.0, 0.1631], ["Si", 0.6667, 0.1667, 0.1631], ["Si", 0.8333, 0.5, 0.1631], ["Si", 0.0, 0.8333, 0.1631], ["Si", 0.0, 0.3333, 0.1631], ["C", 1.0, 0.5, 0.1766], ["C", 0.1667, 0.8333, 0.1766], ["C", 0.0, 0.0, 0.1766], ["C", 0.1667, 0.3333, 0.1766], ["C", 0.3333, 0.6667, 0.1766], ["C", 0.3333, 0.1667, 0.1766], ["C", 0.5, 0.5, 0.1766], ["C", 0.6667, 0.8333, 0.1766], ["C", 0.5, 1.0, 0.1766], ["C", 0.6667, 0.3333, 0.1766], ["C", 0.8333, 0.6667, 0.1766], ["C", 0.8333, 0.1667, 0.1766], ["Si", 1.0, 0.5, 0.2174], ["Si", 0.1667, 0.8333, 0.2174], ["Si", 0.0, 0.0, 0.2174], ["Si", 0.1667, 0.3333, 0.2174], ["Si", 0.3333, 0.6667, 0.2174], ["Si", 0.3333, 0.1667, 0.2174], ["Si", 0.5, 0.5, 0.2174], ["Si", 0.6667, 0.8333, 0.2174], ["Si", 0.5, 1.0, 0.2174], ["Si", 0.6667, 0.3333, 0.2174], ["Si", 0.8333, 0.6667, 0.2174], ["Si", 0.8333, 0.1667, 0.2174], ["C", 0.1667, 0.6667, 0.2311], ["C", 0.3333, 0.0, 0.2311], ["C", 0.1667, 0.1667, 0.2311], ["C", 0.3333, 0.5, 0.2311], ["C", 0.5, 0.8333, 0.2311], ["C", 0.5, 0.3333, 0.2311], ["C", 0.6667, 0.6667, 0.2311], ["C", 0.8333, 0.0, 0.2311], ["C", 0.6667, 0.1667, 0.2311], ["C", 0.8333, 0.5, 0.2311], ["C", 0.0, 0.8333, 0.2311], ["C", 0.0, 0.3333, 0.2311], ["H", 0.1667, 0.6667, 0.2542], ["H", 0.3333, 0.0, 0.2542], ["H", 0.1667, 0.1667, 0.2542], ["H", 0.3333, 0.5, 0.2542], ["H", 0.5, 0.8333, 0.2542], ["H", 0.5, 0.3333, 0.2542], ["H", 0.6667, 0.6667, 0.2542], ["H", 0.8333, 0.0, 0.2542], ["H", 0.6667, 0.1667, 0.2542], ["H", 0.8333, 0.5, 0.2542], ["H", 0.0, 0.8333, 0.2542], ["H", 0.0, 0.3333, 0.2542], ["Sc", 0.9793, 0.4875, 0.8824], ["Sc", 0.3547, 0.1663, 0.7121], ["O", 0.6515, 0.3076, 0.6257], ["O", 0.7491, 0.5983, 0.6881], ["Sc", 0.7519, 0.4322, 0.826], ["O", 0.5114, 0.5025, 0.629], ["O", 0.513, 0.3201, 0.6765], ["O", 0.3204, 0.8241, 0.9133], ["Sc", 0.1725, 0.6537, 0.9376], ["Sc", 0.0018, 0.8417, 0.6512], ["Sc", 0.8075, 0.7927, 0.7135], ["O", 0.7206, 0.828, 0.8496], ["Sc", 0.7727, 0.0102, 0.7657], ["Ba", 0.378, 0.3401, 0.9231], ["Sc", 0.4986, 0.6905, 0.6556], ["O", 0.5391, 0.6839, 0.9099], ["O", 0.4856, 0.9901, 0.6261], ["O", 0.6525, 0.8273, 0.7871], ["Sc", 0.9811, 0.3464, 0.6525], ["O", 0.1796, 0.0613, 0.7376], ["O", 0.3678, 0.7401, 0.6816], ["O", 0.6497, 0.8283, 0.9645], ["O", 0.6715, 0.5222, 0.913], ["O", 0.6544, 0.8347, 0.6849], ["Sc", 0.8075, 0.9988, 0.6575], ["O", 0.0061, 0.6575, 0.9127], ["O", 0.5485, 0.2539, 0.8127], ["O", 0.953, 0.1344, 0.7872], ["O", 0.1226, 0.4747, 0.9105], ["O", 0.4995, 0.9987, 0.9635], ["O", 0.6783, 0.3392, 0.9644], ["O", 0.1399, 0.3344, 0.7292], ["Sc", 0.1795, 0.834, 0.884], ["O", 0.0218, 0.5167, 0.627], ["O", 0.4042, 0.5035, 0.6831], ["O", 0.0964, 0.5113, 0.6833], ["O", 0.8449, 0.169, 0.6272], ["O", 0.5079, 0.505, 0.9651], ["O", 0.8366, 0.3403, 0.9152], ["Sc", 0.2551, 0.5231, 0.7085], ["Sc", 0.0557, 0.1324, 0.7112], ["Sc", 0.9256, 0.5616, 0.6996], ["Sc", 0.0669, 0.0338, 0.7771], ["O", 0.3263, 0.6589, 0.7428], ["O", 0.2647, 0.1686, 0.795], ["O", 0.9505, 0.5536, 0.7969], ["Sc", 0.7028, 0.6911, 0.882], ["O", 0.2231, 0.9449, 0.8466], ["O", 0.6535, 0.0858, 0.6749], ["Sc", 0.533, 0.9243, 0.7009], ["Sc", 0.0002, 0.3269, 0.9416], ["O", 0.9286, 0.1897, 0.685], ["O", 0.8536, 0.4118, 0.7335], ["Sc", 0.5089, 0.1327, 0.6544], ["O", 0.1606, 0.8251, 0.9637], ["O", 0.3282, 0.1596, 0.9649], ["O", 0.0009, 0.4975, 0.9642], ["Sc", 0.465, 0.3543, 0.7835], ["Sc", 0.4915, 0.6645, 0.7651], ["Ba", 0.113, 0.4099, 0.782], ["Sc", 0.8127, 0.4984, 0.936], ["O", 0.4019, 0.0219, 0.697], ["O", 0.4895, 0.1647, 0.9163], ["O", 0.3453, 0.1704, 0.6279], ["O", 0.0889, 0.6601, 0.8559], ["O", 0.2229, 0.1896, 0.6848], ["O", 0.0721, 0.7475, 0.68], ["Sc", 0.0872, 0.7625, 0.8188], ["O", 0.663, 0.8359, 0.6276], ["O", 0.612, 0.6544, 0.7335], ["O", 0.6494, 0.0085, 0.9115], ["O", 0.162, 0.8322, 0.6269], ["O", 0.9972, 0.995, 0.9647], ["Sc", 0.8336, 0.5449, 0.7632], ["O", 0.7553, 0.5965, 0.8464], ["O", 0.847, 0.3525, 0.8509], ["O", 0.8281, 0.1753, 0.9642], ["Sc", 0.3483, 0.065, 0.8152], ["O", 0.9781, 0.9894, 0.6273], ["Sc", 0.6976, 0.4731, 0.6515], ["O", 0.8149, 0.3861, 0.6737], ["Sc", 0.7859, 0.2318, 0.7062], ["O", 0.3387, 0.6662, 0.6268], ["O", 0.388, 0.4883, 0.7874], ["O", 0.4862, 0.3327, 0.7395], ["Sc", 0.6621, 0.6715, 0.942], ["O", 0.8338, 0.813, 0.9121], ["Sc", 0.9988, 0.8583, 0.9372], ["Sc", 0.5096, 0.8323, 0.9317], ["O", 0.1677, 0.9739, 0.9112], ["O", 0.8384, 0.6691, 0.9643], ["Sc", 0.6577, 0.169, 0.9352], ["O", 0.9624, 0.8459, 0.8013], ["O", 0.1613, 0.3328, 0.9639], ["O", 0.8374, 0.6628, 0.6282], ["O", 0.9245, 0.6994, 0.734], ["Ba", 0.2073, 0.8277, 0.7381], ["Sc", 0.3294, 0.3205, 0.6528], ["Sc", 0.1955, 0.6926, 0.6545], ["O", 0.6776, 0.53, 0.7894], ["Ba", 0.7331, 0.0667, 0.8627], ["O", 0.3364, 0.6794, 0.9636], ["Sc", 0.3347, 0.0127, 0.9385], ["Sc", 0.5522, 0.4836, 0.7081], ["O", 0.1664, 0.3364, 0.6296], ["Sc", 0.7526, 0.7396, 0.8156], ["O", 0.9353, 0.9332, 0.6824], ["O", 0.6706, 0.0563, 0.7338], ["O", 0.8965, 0.969, 0.7405], ["O", 0.2552, 0.8799, 0.7922]]}, "definitions": "The barrier for holes is the channel's valence edge less the insulator's, and that for electrons is the insulator's conduction edge less the channel's. By our own rule, the glass's valence edge passes over one filled level for every 20 anions, which in oxides usually puts it 0.2 to 0.7 eV under the highest, and with nitrogen can put it further. Its conduction edge passes over up to as many empty levels that are spread over fewer than ten atoms.", "run_times": ["r²SCAN and HSE06 on the channel's crystal (8 atoms): 8 s on 16 vCPUs (Intel Xeon).", "melt, quench and vibrations of the glass with PET-MAD, 6 runs (103 atoms): 1,893 to 2,039 s each on 4 vCPUs (AMD EPYC).", "r²SCAN relaxation of the glass in the DFT code, 6 runs (103 atoms): 103 to 408 s each on 16 vCPUs (AMD EPYC).", "levels of the glass in the DFT code, once with HSE06 and twice with dielectric-dependent PBE0, 6 runs (103 atoms): 281 to 485 s each on 16 vCPUs (AMD EPYC).", "melt and quench of the insulator on the channel with PET-MAD, 10 runs (278 atoms): 634 to 1,672 s each on 16 vCPUs (AMD EPYC, Intel Xeon).", "r²SCAN relaxation of the stack in the DFT code, 10 runs (374 atoms): 178 to 445 s each on 16 vCPUs (AMD EPYC, Intel Xeon)."]}